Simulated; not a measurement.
{"formula": "RaSrN4", "space_group": "C2", "property": "electric field gradients and quadrupole couplings", "method": {"name": "r²SCAN", "program": "dft", "known_error": "In our tests on 74 crystals, none a known magnet or with a U, 83 quadrupole couplings lay typically 10% from the measured ones, but small ones can be far off, and in four salts with nearly degenerate d orbitals Fe's Mössbauer splittings were mostly 1.6 to 3 times too large."}, "notes": ["The gradients are for atoms at rest. Vzz is the tensor's principal value of largest size. A coupling is the size of eQVzz/h, for the isotope's tabulated quadrupole moment Q (Stone, IAEA, INDC(NDS)-0833, 2021). A site's number counts its element's sites in the structure's order.", "We haven't compared a gradient at Ra with measurement, so the known error doesn't cover it.", "The gradients are those of the magnetic state, whose order, uneven filling of the orbitals or slight distortion can give a site a gradient or an asymmetry that the structure's symmetry forbids. Where it makes a site's atoms differ, the largest is given. An NQR line leaves out the hyperfine field of that order, which would split it.", "The values leave out spin–orbit coupling.", "The remaining notes are on the crystal's structure and ground state.", "Nearly all the compounds of Ra from which the hull is built are copies of like elements' compounds, so a missing competing phase is likelier than usual."], "caution": "Some of these results are doubtful; see the notes after them.", "structure": {"cell": {"a": 6.869, "b": 4.497, "c": 7.222, "beta": 106.2}, "sites": [["Ra", "2a", 0, 0, 0], ["Sr", "2b", 0, 0.4076, 0.5], ["N", "4c", 0.1985, 0.8413, 0.6799], ["N", "4c", 0.2051, 0.5529, 0.2271]], "relaxed_in": "r²SCAN", "starting_structure": "a guess, made by putting other elements into another crystal's structure, with its cell estimated from like compounds, by learned potentials and a fit to DFT's volumes"}, "values": {"sites": {"Ra": {"Vzz_1e21_V_per_m2": 19.3, "asymmetry": 0.19}, "Sr": {"Vzz_1e21_V_per_m2": 3.3, "asymmetry": 0.67, "isotope": "87Sr", "quadrupole_coupling_size_MHz": 24.4, "highest_NQR_line_MHz": 3.91}, "N1": {"Vzz_1e21_V_per_m2": 0.73, "asymmetry": 1.0, "isotope": "14N", "quadrupole_coupling_size_MHz": 0.36, "highest_NQR_line_MHz": 0.36}, "N2": {"Vzz_1e21_V_per_m2": 0.93, "asymmetry": 0.4, "Vzz_axis": "at 85° to its shortest bond (to N)", "isotope": "14N", "quadrupole_coupling_size_MHz": 0.462, "highest_NQR_line_MHz": 0.393}}}, "ground_state": {"method": "r²SCAN", "program": "dft", "energy_above_hull_meV_per_atom": 33, "magnetic_order": "antiferromagnetic"}, "notes_on_the_results": {"notes": ["By Löwdin's projections, N1's p orbital along the axis of Vzz holds 1.27 electrons, and the two across it 1.25 each on average; N2's p orbital along the axis of Vzz holds 1.27 electrons, and the two across it 1.26 each on average. These counts move charge from anions to cations, so they compare only between sites with like neighbours, and to about 0.03 electron. In our tests an imbalance of under 0.2 electron followed the gradient poorly.", "At Ra and Sr, a coarser mesh of k-points may change the gradient by up to a quarter, or by 0.04 × 10²¹ V/m² where it is small.", "Where the asymmetry is near 1, Vzz's sign and axis say little.", "The remaining notes are on the crystal's structure and ground state.", "Only some starts reach its moments, and DFT often gives such a metal moments that the real one lacks, so this one's may not be real."]}, "run_times": {"this_property": ["r²SCAN single point with electric field gradients, 2 runs (12 atoms, spin-polarised): 40 s (420 k-points) and 83 s (864 k-points) on 16 vCPUs (Intel Xeon).", "r²SCAN single point (12 atoms, 432 k-points, spin-polarised): 53 s on 16 vCPUs (Intel Xeon).", "Together these used 47 vCPU-minutes."]}}